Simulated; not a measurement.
{"material": "amorphous Si₉₅P₅ oxide", "nominal_atomic_percent": {"O": 66.94, "P": 1.65, "Si": 31.4}, "how_its_cells_were_made": "The learned potential PET-MAD-S 1.6 cooled 6 melts of about 100 atoms (starting temperature 4200 to 4500 K) at 93 to 99 K/ps, with its pressure corrected to DFT's, to 45% of their starting temperature, and then to 300 K in a few ps. VASP, in r²SCAN+rVV10 without spin, then relaxed each glass's atoms and volume at 0 K. Springs kept the hot anions from pairing. So fast a quench leaves more disorder than a real glass has, and the composition may really crystallise or unmix.", "cell": "Number 4 of 6. One cell's values scatter about the glass's.", "atoms_in_the_cell": {"O": 66, "Si": 33}, "structure": {"method": "A learned potential's quench, last relaxed in r²SCAN+rVV10 by our DFT code.", "cubic_cell_side_angstrom": 11.572, "positions_angstrom": {"O": [[5.59, 8.37, 9.37], [8.56, 9.98, 4.24], [6.93, 9.81, 2.21], [6.89, 2.7, 1.69], [7.42, 6.68, 3.32], [2.85, 4.08, 4.14], [0.1, 1.25, 0.9], [3.43, 9.43, 8.05], [10.56, 2.99, 8.28], [4.31, 9.59, 5.41], [3.29, 7.14, 9.56], [1.04, 6.78, 1.41], [4.99, 5.39, 3.26], [4.73, 3.6, 0.77], [11.32, 9.78, 8.47], [1.9, 8.71, 5.88], [3.55, 0.31, 4.39], [6.85, 3.67, 10.74], [1.23, 8.83, 3.29], [1.83, 5.49, 10.84], [9.12, 3.07, 6.11], [0.53, 4.02, 0.93], [9.48, 5.2, 7.62], [7.44, 4.95, 5.21], [3.36, 3.16, 10.18], [10.21, 7.49, 8.46], [11.29, 6.4, 6.28], [9.61, 5.3, 4.5], [5.26, 4.18, 8.64], [2.52, 0.19, 6.86], [2.82, 4.96, 1.68], [0.33, 4.17, 4.94], [4.69, 1.19, 11.38], [8.67, 3.03, 3.5], [6.13, 11.13, 4.32], [8.05, 0.58, 2.86], [7.64, 9.25, 10.97], [9.27, 2.02, 1.03], [10.29, 8.85, 10.7], [4.21, 7.48, 7.02], [0.99, 7.72, 9.68], [2.74, 5.1, 8.44], [5.17, 9.43, 0.24], [1.7, 2.0, 5.33], [8.96, 10.63, 9.26], [7.83, 3.32, 8.37], [6.67, 5.31, 1.23], [1.13, 1.44, 8.77], [5.92, 10.9, 9.85], [9.17, 9.91, 6.78], [10.45, 1.36, 10.22], [0.95, 2.54, 2.98], [2.5, 2.18, 0.9], [0.43, 5.57, 8.66], [10.92, 9.05, 5.06], [1.1, 11.01, 4.79], [4.39, 9.91, 2.77], [3.58, 0.45, 9.18], [10.46, 0.51, 7.68], [3.28, 2.61, 7.7], [5.44, 7.6, 1.98], [8.68, 7.63, 5.44], [5.95, 1.74, 9.13], [0.07, 6.55, 3.71], [2.7, 6.69, 3.55], [9.54, 11.1, 0.25]], "Si": [[2.61, 1.19, 8.14], [9.98, 10.58, 8.01], [3.38, 5.27, 3.16], [6.11, 6.23, 2.44], [6.31, 3.82, 0.68], [4.17, 8.04, 8.61], [5.02, 0.65, 9.88], [9.23, 3.62, 7.66], [8.64, 3.88, 4.84], [3.64, 3.84, 8.72], [10.23, 1.0, 0.2], [4.58, 10.64, 4.22], [8.18, 6.32, 4.67], [11.18, 8.43, 9.39], [1.0, 2.51, 1.38], [1.52, 5.33, 0.78], [11.1, 1.56, 8.75], [1.49, 3.22, 4.33], [6.1, 9.44, 10.47], [2.22, 0.48, 5.31], [10.79, 6.13, 7.82], [3.79, 2.53, 0.02], [7.43, 10.77, 3.41], [5.48, 9.2, 1.79], [3.41, 8.83, 6.51], [8.23, 2.05, 2.26], [9.1, 9.95, 10.73], [0.9, 9.4, 4.78], [1.3, 7.26, 2.93], [1.86, 6.23, 9.39], [6.46, 3.26, 9.22], [9.35, 9.16, 5.38], [11.24, 5.62, 4.91]]}}, "density": {"method": "The volume that VASP's r²SCAN+rVV10 gave after the learned potential's quench.", "known_error": "It was 4% from the measured density (root mean square) in 45 oxide glasses and dense films.", "g_per_cm3": 2.12}, "thermal_conductivity": {"method": "Calculated by the harmonic theory of Allen and Feldman, in r²SCAN+rVV10 without spin, by our plane-wave PAW DFT code. That relaxed the cell's atoms again at its volume, to 0.003 eV/Å, and found its force constants by perturbation theory, at 500 eV and Γ. They were interpolated to 4×4×4 wavevectors, with the long-ranged forces of the Born charges. A mode's diffusivity sums its couplings to the others by the heat flux, and we gave that sum's delta function a Gaussian's standard deviation of 1.5 meV, which is four spacings of the lower half of the modes. The modes have Bose–Einstein statistics, and the structure is frozen at every temperature. Anharmonicity, the long free paths of sound waves, any electrons' heat and a film's interfaces are left out.", "known_error": "It usually reads low, and it failed its check on films. For about 55 bulk oxide glasses at room temperature, it gave a median 0.8 of the measured value, and 0.65 to 1.1 for eight in ten. About a quarter of those were measured as diffusivities, which we multiplied by our own heat capacities. For 19 oxide and nitride films the median was 0.8 too, but that range was 0.5 to 1.6, and it predicted the changes between one laboratory's films no better than assuming none. In–Zn and In–Ga–Zn oxides read 0.45 to 0.75, and no oxide of Hf or Zr could be checked. Other temperatures are nearly unchecked, and the cold values can be much lower still, as Si₃N₄'s was at 100 K.", "at_300_k_w_per_m_k": 0.948, "along_x_y_and_z_at_300_k_w_per_m_k": [0.965, 0.935, 0.945], "by_temperature_w_per_m_k": {"100 K": 0.478, "150 K": 0.662, "200 K": 0.789, "250 K": 0.88, "300 K": 0.948, "400 K": 1.04, "500 K": 1.1, "600 K": 1.14}}, "dielectric_response": {"method": "Perturbation theory in r²SCAN+rVV10 by our DFT code, on a shifted 2×2×2 mesh, with the ions' part from the harmonic modes at Γ. One soft mode can dominate that part in a cell.", "known_error": "These weren't themselves checked against measurements. In 356 oxide cells both constants were a median 2% above those of a method in VASP, whose static constant erred by about 25% against measured oxides. That one was 1.6 to 1.8 times too high for five of nine films with much La or Zr, and only 0.4 to 0.6 of the four highest measured constants, those of Nb₂O₅, SrTa₂O₆, LaLuO₃ and a bismuth borate.", "electronic_dielectric_constant": 2.09, "static_dielectric_constant": 3.64, "mean_born_charges_e": {"O": -1.59, "Si": 3.17}}, "run_times": ["r²SCAN+rVV10 relaxation, perturbation theory with a field and Allen–Feldman sums in our DFT code (99 atoms): 419 s on 16 vCPUs (AMD EPYC)."]}